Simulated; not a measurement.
{"formula": "La3AgMn4O12", "space_group": "P2", "property": "relaxed structure and formation energy", "method": {"name": "r²SCAN+U (U = 1.7 eV on Mn)", "program": "dft", "known_error": "On oxides and halides with a U in our tests, it missed measured formation enthalpies by 0.03 eV per atom and volumes by 1% on average. Its competing phases and elements may have used any of our builds. Put on one zero, their energies agreed within 0.13 meV per atom in nine of ten, but about one magnetic run in fifty ended in another state."}, "notes": ["A learned potential took the relaxation's first steps, and DFT finished it. No distortion of lower symmetry was looked for, except any that an order of spins or orbitals brings, so the crystal may be unstable against one.", "The hull is built from a list of measured and predicted phases of these elements, in the same method. Most of those were relaxed by a learned potential and then loosely by DFT, which in a few left the potential's cell as it was.", "The energies of the metals with a U, and of O₂, F₂ and Cl₂, each have a shift that is fitted to measured formation enthalpies.", "The states at the Fermi level are averaged over about 0.1 eV.", "A label such as La1 counts that element's sites, in the structure's order.", "The formation energy is relative to fcc Ag, double hcp La, Mn's fitted energy and O₂'s fitted energy.", "Our list of phases has no other structure of this formula, so none was compared.", "The relaxed crystal is itself among the listed phases, one from the Materials Project.", "r²SCAN+U can choose the wrong magnetic order, or give one to a crystal that really has none."], "caution": "Some of these results are doubtful; see the notes after them.", "structure": {"cell": {"a": 5.432, "b": 5.468, "c": 7.716, "beta": 90.37}, "sites": [["Ag", "1a", 0, -0.0029, 0], ["La", "1b", 0, 0.0034, 0.5], ["La", "1c", 0.5, 0.504, 0], ["La", "1d", 0.5, 0.5066, 0.5], ["Mn", "2e", 0.001, 0.5009, 0.2455], ["Mn", "2e", 0.4994, 0.0033, 0.7545], ["O", "1a", 0, 0.4478, 0], ["O", "1b", 0, 0.5503, 0.5], ["O", "1c", 0.5, 0.0542, 0], ["O", "1d", 0.5, 0.9592, 0.5], ["O", "2e", 0.2358, 0.7641, 0.7667], ["O", "2e", 0.2397, 0.2411, 0.2862], ["O", "2e", 0.2699, 0.2734, 0.7197], ["O", "2e", 0.279, 0.7231, 0.2352]], "relaxed_in": "r²SCAN+U (U = 1.7 eV on Mn)", "before_relaxation": {"source": "a calculated one from the Alexandria database", "space_group": "P2", "cell": {"a": 5.507, "b": 5.563, "c": 7.789, "beta": 90.66}, "sites": [["Ag", "1a", 0, 0, 0], ["La", "1b", 0, 0.0054, 0.5], ["La", "1c", 0.5, 0.504, 0], ["La", "1d", 0.5, 0.5054, 0.5], ["Mn", "2e", 0.0019, 0.5014, 0.246], ["Mn", "2e", 0.4988, 0.0031, 0.7541], ["O", "1a", 0, 0.4317, 0], ["O", "1b", 0, 0.5653, 0.5], ["O", "1c", 0.5, 0.0682, 0], ["O", "1d", 0.5, 0.9461, 0.5], ["O", "2e", 0.2258, 0.7721, 0.7765], ["O", "2e", 0.2356, 0.2367, 0.2952], ["O", "2e", 0.2741, 0.2793, 0.7138], ["O", "2e", 0.29, 0.7127, 0.2306]]}}, "values": {"formation_energy_eV_per_atom": -2.579, "energy_above_hull_meV_per_atom": 33, "band_gap_eV": 0.0, "states_at_fermi_level_per_eV_per_atom": 0.12, "unenhanced_sommerfeld_coefficient_mJ_per_K2_per_mol_of_atoms": 0.28, "density_g_per_cm3": 6.78, "volume_Å3_per_atom": 11.46, "magnetic_order": "ferromagnetic", "kind_of_order_is_decided_in_this_method": true, "net_moment_μB_per_formula_unit": 14.0, "dimensions_of_bonding": 3, "is_polar": true, "nearest_neighbours_Å": {"Mn–O": 1.91, "Ag–O": 2.46, "La–O": 2.46}, "neighbours": {"Ag": "12 O at 2.46 to 3.02 Å [AgO₁₂ cuboctahedron]", "La1 and La2": "12 O at 2.46 to 3.01 Å [LaO₁₂ cuboctahedron]", "La3": "12 O at 2.47 to 2.99 Å [LaO₁₂ cuboctahedron]", "Mn1 and Mn2": "6 O at 1.91 to 1.98 Å [MnO₆ octahedron, angles 85 to 95°]", "O1": "2 Mn at 1.92 Å (163° apart), 2 Ag at 2.46 and 3.00 Å and 2 La at 2.73 Å", "O2 and O4": "2 Mn at 1.98 Å (164 to 166° apart) and 4 La at 2.47 to 2.99 Å", "O3": "2 Mn at 1.91 Å (163° apart), 2 La at 2.46 and 3.01 Å and 2 Ag at 2.73 Å", "O5": "2 Mn at 1.93 and 1.94 Å (172° apart), 1 Ag at 2.56 Å and 3 La (1 at 2.70, 1 at 2.75 and 1 at 2.88 Å)", "O6 and O8": "2 Mn at 1.94 to 1.95 Å (161 to 166° apart), 3 La (2 at 2.48 to 2.64 and 1 at 2.98 to 3.00 Å) and 1 Ag at 2.79 to 2.88 Å", "O7": "2 Mn at 1.95 Å (161° apart) and 3 La (1 at 2.47, 1 at 2.68 and 1 at 2.79 Å)"}, "shortest_distances_of_other_pairs_Å": {"Ag–Mn": 3.3, "La–Mn": 3.31, "Mn–Mn": 3.79, "Ag–La": 3.83, "La–La": 3.84}, "lowest_mixture_of_other_formulas": [{"formula": "LaMn2O5", "space_group": "Pbam", "share_of_atoms": 0.56, "formation_energy_eV_per_atom": -2.631, "structure_is_from": "the Materials Project"}, {"formula": "La4Mn3O12", "space_group": "C2/m", "share_of_atoms": 0.38, "formation_energy_eV_per_atom": -2.978, "structure_is_from": "our own calculations"}, {"formula": "Ag3O", "space_group": "P-31m", "share_of_atoms": 0.04, "formation_energy_eV_per_atom": -0.165, "structure_is_from": "the Materials Project"}, {"formula": "Ag", "share_of_atoms": 0.02}], "energy_above_that_mixture_meV_per_atom": 33}, "notes_on_the_results": {"notes": ["Through its 12 O, Ag shares faces with 6 La and 8 Mn, and corners with 4 Ag and 8 La. Through its 12 O, La1 shares faces with 2 Ag, 4 La and 8 Mn, and corners with 12 La. Through its 12 O, La2 shares faces with 4 Ag, 2 La and 8 Mn, and corners with 12 La. Through its 12 O, La3 shares faces with 6 La and 8 Mn, and corners with 8 Ag and 4 La. Through its 6 O, each Mn shares faces with 2 Ag and 6 La, and corners with 6 Mn (Mn–O–Mn 161 to 172°).", "Occupations of the d shells' natural orbitals, out of 1 for each spin, with U = 1.7 eV on Mn: Mn1, majority 0.99 × 3, 0.64, 0.62 and minority 0.23 × 2, 0.11, 0.10 × 2; Mn2, majority 0.99 × 3, 0.64 × 2 and minority 0.23 × 2, 0.10 × 3.", "The electrons with a U may settle in several states, and this is the lowest that a search found in this cell.", "The crystal comes out as a metal with its U, which suits insulators: a U favours moments, and an order of charges or orbitals that would open a gap can be missed."]}, "run_times": {"relaxation_and_ground_state": ["The learned potential PET-OMat, first guess at the structure, which DFT may not use (20 atoms): 7 s on 4 vCPUs (Intel Xeon).", "r²SCAN+U single point, 18 runs (20 atoms, spin-polarised): from 19 s (24 k-points, light settings) to 69 s (36 k-points) on 4 vCPUs (AMD EPYC), summing to 13 min.", "r²SCAN+U single point, 16 runs (spin-polarised): from 12 s (20 atoms, 108 k-points, light settings) to 63 s (20 atoms, 392 k-points) on 16 vCPUs (AMD EPYC), summing to 8.8 min.", "r²SCAN+U search for the lowest filling of the orbitals, 3 runs (20 atoms, 12 k-points, spin-polarised, light settings): 23 to 89 s each on 4 vCPUs (AMD EPYC), summing to 2.7 min.", "r²SCAN+U relaxation, 11 runs (spin-polarised): from 77 s (20 atoms, 200 k-points, 6 steps) to 3.9 min (20 atoms, 200 k-points, 15 steps) on 16 vCPUs (AMD EPYC), summing to 25 min.", "r²SCAN+U single point with band energies, 2 runs (20 atoms, 392 k-points, spin-polarised): 62 s (bands at 5 k-points) and 1.7 min (bands at 260 k-points) on 16 vCPUs (AMD EPYC).", "Together these used 11 vCPU-hours."]}}